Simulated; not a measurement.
{"formula": "MnHfSb2O8", "space_group": "Cmmm", "property": "phonon spectrum", "method": {"name": "harmonic phonons by finite displacements in r²SCAN+U", "program": "The DFT code for the forces and phonopy 4.13 for the interpolation, with our own scripts for the force constants and sums", "known_error": "In our tests of r²SCAN on magnetic insulators, mostly with a U, the highest optical frequency at Γ, without any longitudinal shift, was typically 1% from the measured one and at worst 35% (17 crystals), and the entropy, which lacks the spins' part, up to 22% too low (4)."}, "notes": ["The force constants are from frozen waves at 8 distinct wavevectors, on a superlattice that is at least 9 Å across.", "Its magnetic state has less symmetry than its space group, as has any distortion that comes with it, which can split modes, and where it makes two kinds of one named point, the softer is listed.", "The LO–TO splitting is from Born charges and ε∞ found by perturbation theory with PBEsol+U, on the crystal as relaxed in PBEsol+U, with a U of 3.9 eV on Mn, so the longitudinal modes and the highest frequency are less sure than the rest.", "The optical frequencies at Γ are without the shift of the longitudinal modes.", "The sums over the modes are given whether or not the crystal survives to each temperature, and leave out anharmonicity, thermal expansion and the spins' part.", "An instability between the calculated wavevectors could be missed, as could a weak one to a uniform strain.", "The Debye temperature is that of a Debye spectrum with the same mean frequency, and can lie far from the usual one, which rests on the sound waves.", "Wavevectors q are in the reciprocal axes of the conventional cell.", "The values leave out spin–orbit coupling.", "The remaining notes are on the crystal's structure and ground state.", "In our tests on oxides of divalent Mn or Ni, the gap in r²SCAN with a U was mostly too narrow, by up to 1.8 eV.", "r²SCAN+U can choose the wrong magnetic order, or give one to a crystal that really has none."], "caution": "Some of these results are doubtful; see the notes after them.", "values": {"has_imaginary_modes": false, "highest_frequency_cm-1": 832, "optical_frequencies_at_gamma_cm-1": [123, 125, 140, 143, 145, 203, 206, 226, 259, 263, 274, 276, 281, 301, 326, 354, 364, 404, 407, 445, 467, 484, 492, 525, 529, 550, 559, 632, 636, 651, 680, 695, 792], "highest_longitudinal_frequency_at_gamma_cm-1": 802, "frequencies_at_zone_boundary_cm-1": {"q = (0, 0, 1/2)": [67, 79, 93, 113, 146, 183, 184, 186, 208, 211, 213, 215, 244, 247, 250, 266, 305, 336, 347, 394, 428, 450, 462, 472, 497, 509, 515, 547, 553, 627, 632, 652, 654, 683, 731, 787], "q = (1, 0, 0)": [71, 72, 94, 104, 107, 127, 158, 204, 214, 219, 220, 236, 240, 261, 270, 286, 332, 333, 336, 385, 410, 413, 439, 454, 476, 490, 491, 513, 541, 568, 637, 659, 676, 701, 705, 815], "q = (1, 0, 1/2)": [79, 93, 94, 115, 166, 166, 177, 186, 204, 215, 228, 241, 244, 252, 271, 294, 299, 320, 327, 370, 424, 450, 452, 458, 470, 480, 490, 533, 541, 562, 631, 662, 680, 697, 723, 796], "q = (1/2, 1/2, 0)": [97, 107, 118, 122, 127, 142, 154, 167, 185, 193, 205, 234, 264, 287, 289, 293, 307, 332, 373, 377, 394, 400, 446, 455, 478, 489, 524, 531, 576, 588, 597, 650, 682, 699, 734, 817], "q = (1/2, 1/2, 1/2)": [100, 112, 133, 151, 151, 155, 160, 169, 206, 211, 230, 241, 246, 261, 268, 272, 285, 319, 353, 355, 419, 427, 457, 468, 484, 486, 493, 522, 580, 581, 613, 652, 694, 711, 722, 801]}, "dispersion_cm-1": {"(ζ, 0, 0)": {"ζ = 0": [0, 0, 0, 123, 125, 140, 143, 145, 203, 206, 259, 263, 264, 274, 276, 284, 301, 326, 364, 396, 404, 407, 445, 467, 484, 492, 525, 529, 550, 559, 632, 651, 680, 695, 792, 802], "ζ = 1/2*": [71, 90, 116, 123, 125, 156, 165, 169, 183, 206, 219, 234, 268, 284, 291, 299, 306, 323, 370, 379, 393, 403, 449, 449, 472, 503, 523, 524, 533, 563, 623, 660, 678, 705, 745, 832], "ζ = 1": [71, 72, 94, 104, 107, 127, 158, 204, 214, 219, 220, 236, 240, 261, 270, 286, 332, 333, 336, 385, 410, 413, 439, 454, 476, 490, 491, 513, 541, 568, 637, 659, 676, 701, 705, 815]}, "(0, ζ, 0)": {"ζ = 0": [0, 0, 0, 123, 125, 140, 145, 148, 206, 226, 252, 259, 263, 274, 281, 301, 319, 326, 354, 364, 404, 407, 445, 467, 484, 510, 525, 529, 559, 632, 636, 651, 666, 680, 695, 792], "ζ = 1/2*": [32, 67, 113, 117, 130, 136, 143, 164, 186, 210, 224, 244, 260, 268, 273, 289, 328, 340, 343, 373, 410, 411, 439, 472, 476, 480, 515, 551, 560, 595, 637, 641, 678, 686, 699, 800], "ζ = 1": [71, 72, 94, 104, 107, 127, 158, 204, 214, 219, 220, 236, 240, 261, 270, 286, 332, 333, 336, 385, 410, 413, 439, 454, 476, 490, 491, 513, 541, 568, 637, 659, 676, 701, 705, 815]}, "(0, 0, ζ)": {"ζ = 0": [0, 0, 0, 123, 125, 140, 143, 145, 203, 206, 226, 259, 263, 274, 276, 281, 301, 326, 354, 404, 407, 445, 461, 467, 492, 525, 529, 534, 550, 632, 636, 641, 651, 680, 717, 792], "ζ = 1/4*": [40, 51, 95, 115, 121, 141, 170, 172, 205, 205, 222, 236, 250, 254, 272, 292, 302, 330, 347, 399, 416, 453, 460, 466, 494, 515, 520, 548, 549, 628, 634, 647, 652, 681, 724, 790], "ζ = 1/2": [67, 79, 93, 113, 146, 183, 184, 186, 208, 211, 213, 215, 244, 247, 250, 266, 305, 336, 347, 394, 428, 450, 462, 472, 497, 509, 515, 547, 553, 627, 632, 652, 654, 683, 731, 787]}}, "density_of_states": {"bin_width_cm-1": 50, "percent_of_modes": [0, 4, 10, 10, 10, 11, 6, 5, 6, 9, 7, 4, 4, 6, 4, 1, 2]}, "mean_frequency_cm-1": 373, "mean_frequency_by_element_cm-1": {"Mn": 201, "Hf": 158, "Sb": 236, "O": 455}, "debye_temperature_of_the_mean_frequency_K": 715, "widest_gap_cm-1": 0, "zero_point_energy_meV_per_atom": 69.3, "vibrational_free_energy_meV_per_atom": {"50 K": 69, "100 K": 68, "200 K": 60, "298 K": 44, "600 K": -38, "1000 K": -202}, "vibrational_entropy_J_per_K_mol_atoms": {"50 K": 1.0, "100 K": 4.1, "200 K": 11.6, "298 K": 18.3, "600 K": 33.1, "1000 K": 45.2}, "isochoric_heat_capacity_J_per_K_mol_atoms": {"50 K": 2.4, "100 K": 7.3, "200 K": 14.6, "298 K": 18.7, "600 K": 23.0, "1000 K": 24.2}, "isochoric_specific_heat_at_298_K_J_per_g_K": 0.371, "mean_on_site_force_constant_N_per_m": {"Mn": 152, "Hf": 361, "Sb": 542, "O": 226}, "rms_displacement_along_one_axis_at_298_K_Å": null, "rms_displacement_along_one_axis_at_0_K_Å": null, "rms_displacement_by_axis_at_298_K_Å": null}, "structure": {"cell": {"a": 6.668, "b": 6.902, "c": 6.286}, "sites": [["Mn", "2a", 0, 0, 0], ["Hf", "2d", 0, 0, 0.5], ["Sb", "4l", 0, 0.5, 0.2463], ["O", "4i", 0, 0.3145, 0], ["O", "4j", 0, 0.3108, 0.5], ["O", "8o", 0.2084, 0, 0.261]], "relaxed_in": "r²SCAN+U (U = 1.7 eV on Mn)", "starting_structure": "a calculated one from the Alexandria database"}, "ground_state": {"method": "r²SCAN+U", "program": "dft", "energy_above_hull_meV_per_atom": 29, "magnetic_order": "antiferromagnetic"}, "notes_on_the_results": {"notes": ["No mode is imaginary at the wavevectors that were calculated. Between them the interpolation dips to 5i cm⁻¹ in a few modes, which is probably its own error.", "The zone's boundary is listed only where a wave doubles the cell. The softest mode there has 57% of its kinetic energy on Hf, 32% on Sb and 11% on O, and moves the atoms mostly along b. Hf moves furthest.", "The spectrum has no gap wider than 6 cm⁻¹.", "The displacements are unsettled and may be far off, and the sums at 50 to 200 K are less sure than the rest, since they rest on the longest waves, which the interpolation makes too soft.", "The forces are those of its calculated antiferromagnetic order at 0 K.", "The dispersion's lines are in the reciprocal axes of the conventional cell, and run from Γ up to the wave that doubles the primitive cell. A point with * is interpolated, which is least sure for the lowest branches, and can make a real mode imaginary. At ζ = 0 the longitudinal modes have their shift for that direction. On a superlattice under 10 Å across, a low mode with * can be off by half or more, as one was in our test of HfVGe. The moments make some equivalent directions unlike. Each line is only one of those, and its indices don't say which. Here the interpolation may well make the lowest modes too soft."]}, "run_times": {"this_property": ["r²SCAN+U single point, 102 runs (spin-polarised): from 47 s (24 atoms, 216 k-points) to 3.4 min (48 atoms, 108 k-points) on 16 vCPUs (AMD EPYC), summing to 3.7 h.", "PBEsol+U single point (24 atoms, 32 k-points, spin-polarised): 20 s on 4 vCPUs (AMD EPYC).", "PBEsol+U single point (24 atoms, 128 k-points, spin-polarised): 18 s on 16 vCPUs (AMD EPYC).", "PBEsol+U relaxation (24 atoms, 72 k-points, spin-polarised, 6 steps): 22 s on 16 vCPUs (AMD EPYC).", "PBEsol+U single point with band energies, 2 runs (24 atoms, 128 k-points, spin-polarised): 20 s (bands at 20 k-points) and 36 s (bands at 132 k-points) on 16 vCPUs (AMD EPYC).", "PBEsol+U DFPT permittivity and Born charges with their ground state (24 atoms, 80 k-points, further k-points of its own for the field's response, spin-polarised): 3.5 min on 16 vCPUs (AMD EPYC).", "phonopy, phonon spectrum and thermal properties from given force constants (12 atoms): 4 s on 4 vCPUs (AMD EPYC).", "phonopy, phonon density of states from given force constants (12 atoms): 3 s on 4 vCPUs (AMD EPYC).", "phonopy, phonon dispersion from given force constants (12 atoms): 2 s on 4 vCPUs (AMD EPYC).", "Together these used 60 vCPU-hours."]}}